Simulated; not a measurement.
{"formula": "Np2NCl3", "space_group": "C2/m", "property": "relaxed structure and formation energy", "method": {"name": "r²SCAN+U (U = 1 eV on Np)", "program": "dft", "known_error": "On 18 oxides and halides of Np and Pu in our tests, each left out of the fit of its elements' energies, it missed measured formation enthalpies by 0.04 eV per atom on average, but, partly against estimated enthalpies, it put some halides 0.05 to 0.27 too low."}, "notes": ["A learned potential took the relaxation's first steps, and DFT finished it. No distortion of lower symmetry was looked for, except any that an order of spins or orbitals brings, so the crystal may be unstable against one.", "The values with spin–orbit coupling rest on a further run, with no atom moved and the spins started along c. All the others leave it out.", "The hull is built from a list of measured and predicted phases of these elements, in the same method. Most of those were relaxed by a learned potential and then loosely by DFT, which in a few left the potential's cell as it was.", "The energies of the metals with a U, and of O₂, F₂ and Cl₂, each have a shift that is fitted to measured formation enthalpies.", "In our tests on halides, partly against estimated enthalpies, the method favoured trivalent Np too much, by up to 0.25 eV per atom, which bears on the energy above the hull.", "A label such as Np1 counts that element's sites, in the structure's order.", "The formation energy is relative to Np's fitted energy, N₂ molecules and Cl₂'s fitted energy.", "Our list of phases has no other structure of this formula, so none was compared.", "The moments on neptunium are the spins alone, without the orbital moment, which opposes the spin and is usually as large or larger. The real moments on neptunium, and their order, may be quite different, or they may vanish.", "Neptunium has no stable isotope, so this crystal is radioactive.", "Its gap is called direct or indirect in the zone of the magnetic cell, which is twice as large as the crystal's primitive cell and folds its bands.", "The formation energy isn't corrected for spin–orbit coupling.", "In our tests on NpO₂ and PuO₂, the gap in r²SCAN+U was 0.9 to 1.4 eV too narrow (against the measured gaps in McCleskey et al., J. Appl. Phys. 113, 013515, 2013).", "With spin–orbit coupling a gap in r²SCAN+U is usually too narrow, so it needn't be nearer the real one than the gap without.", "r²SCAN+U can choose the wrong magnetic order, or give one to a crystal that really has none."], "caution": "Some of these results are doubtful; see the notes after them.", "structure": {"cell": {"a": 16.014, "b": 4.04, "c": 10.589, "beta": 118.2}, "sites": [["Np", "4i", 0.0899, 0, 0.4521], ["Np", "4i", 0.3669, 0, 0.2072], ["N", "4i", 0.0728, 0, 0.6555], ["Cl", "4i", 0.1646, 0, 0.0173], ["Cl", "4i", 0.2746, 0, 0.3863], ["Cl", "4i", 0.4457, 0, 0.7569]], "relaxed_in": "r²SCAN+U (U = 1 eV on Np)", "before_relaxation": {"source": "a calculated one from the Alexandria database", "left_out_as_compressed": true, "compared_with": "the relaxed cell, which is over 3% larger"}}, "values": {"formation_energy_eV_per_atom": -2.16, "energy_above_hull_meV_per_atom": 0, "band_gap_eV": 1.07, "gap_is_direct": false, "least_direct_gap_eV": 1.11, "density_g_per_cm3": 6.54, "volume_Å3_per_atom": 25.16, "magnetic_order": "antiferromagnetic", "kind_of_order_is_decided_in_this_method": true, "net_moment_μB_per_formula_unit": 0.0, "band_gap_with_spin_orbit_eV": 0.91, "dimensions_of_bonding": 3, "is_polar": false, "nearest_neighbours_Å": {"Np–N": 2.3, "Np–Cl": 2.84}, "neighbours": {"Np1": "2 N at 2.30 Å (82° apart) and 5 Cl (2 at 2.85, 2 at 2.87 and 1 at 3.34 Å)", "Np2": "2 N at 2.41 Å (114° apart) and 5 Cl (1 at 2.84, 2 at 2.90 and 2 at 2.97 Å)", "N": "4 Np (2 at 2.30 and 2 at 2.41 Å)", "Cl1": "3 Np (1 at 2.90 and 2 at 2.97 Å)", "Cl2": "4 Np (2 at 2.87, 1 at 2.90 and 1 at 3.34 Å)", "Cl3": "3 Np (1 at 2.84 and 2 at 2.85 Å)"}, "shortest_distances_of_other_pairs_Å": {"Np–Np": 3.47}, "lowest_mixture_of_other_formulas": [{"formula": "NpCl3", "space_group": "P6_3/m", "share_of_atoms": 0.667, "formation_energy_eV_per_atom": -2.461, "structure_is_from": "the Materials Project"}, {"formula": "NpN", "space_group": "F-43m", "share_of_atoms": 0.333, "formation_energy_eV_per_atom": -1.327, "structure_is_from": "the Materials Project"}], "energy_above_that_mixture_meV_per_atom": -77}, "notes_on_the_results": {"notes": ["Through its 2 N and 5 Cl, Np1 shares edges with 9 Np, and a corner with 1 Np. Through its 2 N and 5 Cl, Np2 shares edges with 8 Np, and a corner with 1 Np.", "The strongest bonds, judged by their lengths, form a three-dimensional network, which would be layers without the Np–Cl bonds of 3.34 Å or more.", "An order of the f orbitals strains the crystal by up to 0.2% and shifts atoms by up to 0.06 Å, which is averaged out in the structure that is given. Before that averaging, Np2 has 2 N at 2.37 and 2.45 Å.", "Occupations of the f shells' natural orbitals, out of 1 for each spin, with U = 1 eV on Np: Np1, majority 0.99, 0.97 × 2, 0.95, 0.05, 0.04, 0.02 and minority 0.04 × 2, 0.03, 0.02 × 3, 0.01; Np2, majority 0.99 × 3, 0.97, 0.04 × 2, 0.03 and minority 0.04, 0.03 × 2, 0.02 × 2, 0.01 × 2. These 5f orbitals are found without spin–orbit coupling, which would mix them, so the real states are combinations of them.", "The electrons with a U may settle in several states, and this is the lowest that a search found in this cell. The orbitals with a U have less symmetry than the starting structure, and the atoms were free to follow."]}, "run_times": {"relaxation_and_ground_state": ["The learned potential PET-OMat, first guess at the structure, which DFT may not use (12 atoms): 10 s on 4 vCPUs (Intel Xeon).", "r²SCAN+U single point, 10 runs (12 atoms, 36 k-points, spin-polarised): from 1.9 min (light settings) to 12 min on 4 vCPUs (Intel Xeon), summing to 40 min.", "r²SCAN+U single point, 39 runs (spin-polarised): from 12 s (12 atoms, 48 k-points, light settings) to 12 min (24 atoms, 24 k-points, light settings) on 16 vCPUs, summing to 1.8 h.", "r²SCAN+U search for the lowest filling of the orbitals, 3 runs (spin-polarised, light settings): from 1.8 min (24 atoms, 8 k-points) to 6.5 min (12 atoms, 12 k-points) on 4 vCPUs (Intel Xeon), summing to 13 min.", "r²SCAN+U relaxation, 3 runs (spin-polarised): from 3.9 min (12 atoms, 84 k-points, 2 steps) to 34 min (12 atoms, 81 k-points, 18 steps) on 16 vCPUs (Intel Xeon), summing to 45 min.", "r²SCAN+U single point, with its SCF unconverged, 2 runs (24 atoms, spin-polarised, light settings): 1.7 min (24 k-points) and 2.2 min (18 k-points) on 16 vCPUs.", "r²SCAN+U single point with band energies, 4 runs (24 atoms, spin-polarised): from 86 s (12 k-points, bands at 14 k-points) to 3.3 min (80 k-points, bands at 46 k-points) on 16 vCPUs, summing to 9.2 min.", "r²SCAN+U+SOC single point with band energies (24 atoms, 12 k-points, bands at 14 k-points): 17 min on 16 vCPUs (Intel Xeon).", "r²SCAN+U+SOC single point with band energies (24 atoms, 12 k-points, with a search for the band edges over many further k-points): 68 min on 32 vCPUs (Intel Xeon).", "Together these used 88 vCPU-hours."]}}